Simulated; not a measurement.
{"formula": "LaYC4", "space_group": "C2/m", "property": "electric field gradients and quadrupole couplings", "method": {"name": "r²SCAN", "program": "dft", "known_error": "In our tests on 74 crystals, 83 quadrupole couplings of various elements lay typically 10% from the measured ones, and within 25% four times in five, though small ones can be far off."}, "notes": ["The gradients are for atoms at rest. Vzz is the tensor's principal value of largest size. A coupling is the size of eQVzz/h, for the isotope's tabulated quadrupole moment Q (Stone, IAEA, INDC(NDS)-0833, 2021). A site's number counts its element's sites in the structure's order."], "caution": "Some of these results are doubtful; see the notes after them.", "values": {"sites": {"La": {"Vzz_1e21_V_per_m2": -16.9, "asymmetry": 0.37, "Vzz_axis": "towards a neighbouring C", "isotope": "139La", "quadrupole_coupling_size_MHz": 84.1, "highest_NQR_line_MHz": 17.8}, "Y": {"Vzz_1e21_V_per_m2": -13.1, "asymmetry": 0.12}, "C1": {"Vzz_1e21_V_per_m2": -5.75, "asymmetry": 0.02}, "C2": {"Vzz_1e21_V_per_m2": -6.3, "asymmetry": 0.01}}}, "structure": {"cell": {"a": 7.534, "b": 3.793, "c": 7.35, "beta": 117.95}, "sites": [["La", "2a", 0, 0, 0], ["Y", "2d", 0, 0.5, 0.5], ["C", "4i", 0.1914, 0, 0.7788], ["C", "4i", 0.2962, 0, 0.6816]], "relaxed_in": "r²SCAN", "starting_structure": "a calculated one from the Alexandria database"}, "ground_state": {"method": "r²SCAN", "program": "dft", "energy_above_hull_meV_per_atom": 38, "magnetic_order": "none"}, "notes_on_the_results": {"notes": ["At Y, C1 and C2, a coarser mesh of k-points may change the gradient by up to a quarter, or by 0.04 × 10²¹ V/m² where it is small."]}, "run_times": {"this_property": ["r²SCAN single point with electric field gradients, 2 runs (6 atoms): 10 s (2,268 k-points) and 23 s (4,356 k-points) on 16 vCPUs (AMD EPYC)."]}}